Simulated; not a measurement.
{"formula": "Ba2CdSbP", "space_group": "P2_1/m", "property": "electric field gradients and quadrupole couplings", "method": {"name": "r²SCAN+rVV10", "program": "dft", "known_error": "In our tests on 74 crystals, 83 quadrupole couplings of various elements lay typically 10% from the measured ones, and within 25% four times in five, though small ones can be far off."}, "notes": ["The gradients are for atoms at rest. Vzz is the tensor's principal value of largest size. A coupling is the size of eQVzz/h, for the isotope's tabulated quadrupole moment Q (Stone, IAEA, INDC(NDS)-0833, 2021). A site's number counts its element's sites in the structure's order.", "Spin–orbit coupling is left out, which can move the gradients at and beside Sb. In our tests it moved some heavy elements' by next to nothing, and Bi's in Bi₂Se₃ by over half.", "The remaining notes are on the crystal's structure and ground state.", "Without spin–orbit coupling, a narrow gap in r²SCAN+rVV10 of a compound of Sb, Te, Hg or Tl can be too wide as well as too narrow."], "values": {"sites": {"Ba1": {"Vzz_1e21_V_per_m2": 12.0, "asymmetry": 0.21, "isotope": "137Ba", "quadrupole_coupling_size_MHz": 68.7, "highest_NQR_line_MHz": 34.6}, "Ba2": {"Vzz_1e21_V_per_m2": 5.38, "asymmetry": 0.17, "isotope": "137Ba", "quadrupole_coupling_size_MHz": 30.7, "highest_NQR_line_MHz": 15.4}, "Cd": {"Vzz_1e21_V_per_m2": 22.8, "asymmetry": 0.48}, "Sb": {"Vzz_1e21_V_per_m2": -11.3, "asymmetry": 0.63, "Vzz_axis": "at 85° to its shortest bond (to Cd)", "isotope": "121Sb", "quadrupole_coupling_size_MHz": 148, "highest_NQR_line_MHz": 41.6}, "P": {"Vzz_1e21_V_per_m2": 5.16, "asymmetry": 0.51}}}, "structure": {"cell": {"a": 8.009, "b": 4.708, "c": 9.767, "beta": 105.83}, "sites": [["Ba", "2e", 0.1748, 0.25, 0.3928], ["Ba", "2e", 0.2285, 0.25, 0.9689], ["Cd", "2e", 0.5189, 0.25, 0.7285], ["Sb", "2e", 0.6855, 0.25, 0.306], ["P", "2e", 0.8377, 0.25, 0.8261]], "relaxed_in": "r²SCAN+rVV10", "starting_structure": "a calculated one from the Alexandria database"}, "ground_state": {"method": "r²SCAN+rVV10", "program": "dft", "energy_above_hull_meV_per_atom": 26, "magnetic_order": "none"}, "notes_on_the_results": {"notes": ["By Löwdin's projections, Sb's p orbital along the axis of Vzz holds 1.46 electrons, and the two across it 1.38 each on average. These counts move charge from anions to cations, so they compare only between sites with like neighbours, and to about 0.03 electron. In our tests an imbalance of under 0.2 electron followed the gradient poorly."]}, "run_times": {"this_property": ["r²SCAN+rVV10 single point with electric field gradients (10 atoms, 120 k-points): 12 s on 16 vCPUs (Intel Xeon).", "r²SCAN+rVV10 single point (10 atoms, 120 k-points): 13 s on 16 vCPUs (Intel Xeon).", "Together these used 6.7 vCPU-minutes."]}}